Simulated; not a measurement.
{"formula": "SrPdAuGa2", "space_group": "P4/nmm", "property": "Bader charges", "method": {"name": "r²SCAN, with Bader's analysis of the density", "program": "our DFT code", "known_error": "In our tests on over 100 crystals, our DFT code's and VASP's mean charges of an element differed by 0.01 e in the median, and by about 0.3 e at most, in perchlorates, where our DFT code's match a calculation with all the electrons."}, "notes": ["Sites are numbered by element in the order of the structure's list, and are given only where an element's atoms differ by 0.05 e or more.", "A Bader charge is not an oxidation state: in a salt it's usually smaller, and in an alloy it also counts how the atoms share the space.", "Our own script averages the atoms' charges, and gives any maximum of the density on a bond between two like atoms of a non-metal or metalloid to those atoms.", "Electrons between the atoms, as in an electride, count as an atom's unless the density has a maximum there.", "The values leave out spin–orbit coupling."], "values": {"mean_charges_e": {"Sr": 1.43, "Pd": -1.04, "Au": -0.87, "Ga": 0.24}, "charges_of_unlike_sites_e": {"Ga1": 0.19, "Ga2": 0.29}, "mean_basin_volumes_Å3": {"Sr": 18.6, "Pd": 24.7, "Au": 25.2, "Ga": 17.5}}, "structure": {"origin_choice": 2, "cell": {"a": 4.509, "c": 10.183}, "sites": [["Sr", "2c", 0.25, 0.25, 0.2506], ["Pd", "2c", 0.25, 0.25, 0.6195], ["Au", "2a", 0.75, 0.25, 0], ["Ga", "2b", 0.75, 0.25, 0.5], ["Ga", "2c", 0.25, 0.25, 0.8653]], "relaxed_in": "r²SCAN", "starting_structure": "a calculated one from the Open Quantum Materials Database"}, "ground_state": {"method": "r²SCAN", "program": "our DFT code", "energy_above_hull_meV_per_atom": 31, "magnetic_order": "none"}, "notes_on_the_results": {"notes": ["The remaining notes are on the crystal's structure and ground state.", "The crystal lies 31 meV per atom above another structure of this formula, one from OQMD in space group P4/nmm too but with its atoms arranged differently."]}, "run_times": {"this_property": ["Our DFT code, r²SCAN single point with Bader charges (10 atoms, 432 k-points): 16 s on 4 vCPUs (AMD EPYC)."]}}